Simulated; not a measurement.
{"material": "Y(0001) on TiB(101) (FeB structure)", "family": "metal films on borides", "design": {"metal": "Y(0001)", "substrate": "TiB(101)"}, "interface": "Y(0001) on TiB(101) (FeB structure)", "metal_structure": "hcp", "model": "A clean film on a clean face, at 0 K. It is strained to a common cell with at least six of its atoms to a layer, and never to a smaller one or a multiple of that, even where the two lattices match, so it usually meets the face at many different sites. The work of adhesion is the work to part them, or twice the metal's surface energy if that is less. The contact angle follows from it by the Young–Dupré equation.", "method": "r²SCAN+rVV10 with PAW at 450 eV, in the DFT code. The learned potential PET-MAD searched for the face's reconstruction and the film's placing, and DFT relaxed the lowest that it found, with the ceramic's lower half held and the film's outer layers rigid. There is no dipole correction. Each material's crystal and surface energy, and an insulator's band edges, were calculated once beforehand, and aren't among this design's timed runs.", "check_against_measurements": {"summary": "The work of adhesion was compared with published wetting, mostly read at second hand (Samsonov 1973, Passerone 2006 and 2007, and others). Nearly all is of liquid drops, whose works were divided by 0.78, the median ratio of the liquids' measured tensions to the calculated surface energies. On 18 pairs, changes were 1.21 J/m² off, against 1.36 for predicting none. All 18 were calculated to wet fully, though 13 were measured at over 90°, perhaps on oxidised faces. Each value is then twice the metal's surface energy, whatever the substrate. With one disputed pair, Cu on TiB₂, the method is no better than predicting no change. The height is unchecked. Those pairs are all on TiB₂, ZrB₂ and HfB₂, so the other borides are unchecked, as are films of Sb, Bi and compounds.", "properties": {"work of adhesion": {"bar": "missed, with an error in a change of 1.21 J/m² where at most 0.45 was allowed, and 55% of signs right where 80% were needed", "least_change_taken_as_resolved": "1.3 J/m²"}}}, "caution": "Some of these results are doubtful; see the notes after them.", "work_of_adhesion_J_per_m2": 2.42, "work_to_part_J_per_m2": 3.34, "work_to_part_before_sides_relax_J_per_m2": 4.29, "work_to_part_by_PET_MAD_J_per_m2": 3.02, "given_back_as_sides_relax_J_per_m2": {"film": 0.66, "ceramic": 0.29}, "contact_angle_degrees": 0, "metal_surface_energy_J_per_m2": 1.21, "ceramic_surface_energy_mean_of_both_faces_J_per_m2": 3.3, "first_layer_above_highest_ceramic_atom_angstrom": 1.62, "first_layer_to_nearest_ceramic_atom": {"Y–Ti": {"least_angstrom": 2.75, "mean_angstrom": 3.0, "film_atoms": 12, "film_atoms_near_the_least": 9, "near_means_within_angstrom": 0.35}, "Y–B": {"least_angstrom": 2.52, "mean_angstrom": 2.6, "film_atoms": 12, "film_atoms_near_the_least": 12, "near_means_within_angstrom": 0.35}}, "in_the_top_angstrom_of_a_cell_of_the_bare_face": "1 Ti and 3 B", "area_angstrom2": 138.9, "film_principal_strains": [0.0579, -0.0604], "angle_as_laid_between_film_shortest_in_plane_bond_and_face_shortest_repeat_degrees": 21.0, "k_mesh": [3, 2, 1], "crystals": ["TiB is indexed in Pnma, with a = 6.091 Å, b = 3.044 Å, c = 4.550 Å, as DFT relaxed it. It started from the Crystallography Open Database's entry 9008946, which PET-MAD relaxed first."], "structure_relaxed_by_PET_MAD": {"cell_angstrom": [[0.0, -9.133, 0.0], [15.206, -3.044, 0.0], [0.0, 0.0, 31.428]], "elements": ["Ti", "Ti", "Ti", "Ti", "Ti", "Ti", "Ti", "Ti", "Ti", "Ti", "Ti", "Ti", "Ti", "Ti", "Ti", "Ti", "Ti", "Ti", "B", "B", "B", "B", "B", "B", "B", "B", "B", "B", "B", "B", "B", "B", "B", "B", "B", "B", "B", "B", "B", "B", "B", "B", "Ti", "Ti", "Ti", "Ti", "Ti", "Ti", "Ti", "Ti", "Ti", "Ti", "Ti", "Ti", "Ti", "Ti", "Ti", "Ti", "Ti", "Ti", "Ti", "Ti", "Ti", "Ti", "Ti", "Ti", "B", "B", "B", "B", "B", "B", "B", "B", "B", "B", "B", "B", "B", "B", "B", "B", "B", "B", "B", "B", "B", "B", "B", "B", "Ti", "Ti", "Ti", "Ti", "Ti", "Ti", "Ti", "Ti", "Ti", "Ti", "Ti", "Ti", "Ti", "Ti", "Ti", "Ti", "Ti", "Ti", "Ti", "Ti", "Ti", "Ti", "Ti", "Ti", "B", "B", "B", "B", "B", "B", "B", "B", "B", "B", "B", "B", "B", "B", "B", "B", "B", "B", "B", "B", "B", "B", "B", "B", "Ti", "Ti", "Ti", "Ti", "Ti", "Ti", "Y", "Y", "Y", "Y", "Y", "Y", "Y", "Y", "Y", "Y", "Y", "Y", "Y", "Y", "Y", "Y", "Y", "Y", "Y", "Y", "Y", "Y", "Y", "Y", "Y", "Y", "Y", "Y", "Y", "Y", "Y", "Y", "Y", "Y", "Y", "Y", "Y", "Y", "Y", "Y", "Y", "Y", "Y", "Y", "Y", "Y", "Y", "Y"], "positions_angstrom": [[4.834, -6.85, 5.5], [4.834, -3.806, 5.5], [12.437, -6.85, 5.5], [4.834, -9.894, 5.5], [12.437, -3.806, 5.5], [12.437, -9.894, 5.5], [7.168, -8.373, 5.898], [7.168, -5.328, 5.898], [14.771, -8.373, 5.898], [7.168, -2.284, 5.898], [14.771, -5.328, 5.898], [14.771, -11.417, 5.898], [2.682, -8.373, 6.732], [2.682, -5.328, 6.732], [10.285, -8.373, 6.732], [2.682, -2.284, 6.732], [10.285, -5.328, 6.732], [10.285, -2.284, 6.732], [0.902, -6.85, 7.024], [0.902, -3.806, 7.024], [8.505, -6.85, 7.024], [0.902, -0.762, 7.024], [8.505, -3.806, 7.024], [8.505, -9.895, 7.024], [5.013, -8.373, 7.208], [5.013, -5.328, 7.208], [12.616, -8.373, 7.208], [5.013, -2.284, 7.208], [12.616, -5.328, 7.208], [12.616, -11.417, 7.208], [4.176, -6.85, 7.711], [4.176, -3.806, 7.711], [11.779, -6.85, 7.711], [4.176, -9.895, 7.711], [11.779, -3.806, 7.711], [11.779, -9.895, 7.711], [0.663, -8.373, 7.935], [0.663, -5.328, 7.935], [8.266, -8.373, 7.935], [0.663, -2.284, 7.935], [8.266, -5.328, 7.935], [8.266, -2.284, 7.935], [6.495, -6.85, 8.189], [6.495, -3.806, 8.189], [14.098, -6.85, 8.189], [6.495, -9.895, 8.189], [14.098, -3.806, 8.189], [14.098, -9.895, 8.189], [2.053, -6.85, 9.075], [2.053, -3.806, 9.075], [9.656, -6.85, 9.075], [2.053, -0.761, 9.075], [9.656, -3.806, 9.075], [9.656, -9.894, 9.075], [4.431, -8.372, 9.488], [4.431, -5.328, 9.488], [12.034, -8.372, 9.488], [4.431, -2.284, 9.488], [12.034, -5.328, 9.488], [12.034, -11.416, 9.488], [7.57, -8.372, 10.375], [7.57, -5.327, 10.375], [15.173, -8.372, 10.375], [7.57, -2.283, 10.375], [15.173, -5.327, 10.375], [15.173, -11.416, 10.375], [5.798, -6.849, 10.625], [5.799, -3.802, 10.637], [13.403, -6.849, 10.65], [5.797, -9.894, 10.638], [13.402, -3.807, 10.65], [13.403, -9.894, 10.648], [2.295, -8.379, 10.847], [2.294, -5.33, 10.846], [9.907, -8.37, 10.841], [2.295, -2.288, 10.856], [9.908, -5.325, 10.843], [9.905, -2.282, 10.843], [1.463, -6.855, 11.351], [1.459, -3.807, 11.356], [9.073, -6.846, 11.339], [1.461, -0.771, 11.354], [9.071, -3.802, 11.34], [9.069, -9.89, 11.337], [5.544, -8.372, 11.58], [5.547, -5.322, 11.588], [13.151, -8.37, 11.594], [5.545, -2.282, 11.583], [13.151, -5.329, 11.596], [13.15, -11.419, 11.592], [3.784, -6.858, 11.823], [3.784, -3.807, 11.846], [11.394, -6.85, 11.857], [3.784, -0.769, 11.855], [11.391, -3.804, 11.858], [11.391, -9.894, 11.85], [6.908, -6.837, 12.697], [6.889, -3.786, 12.743], [14.488, -6.847, 12.78], [6.876, -9.888, 12.743], [14.488, -3.822, 12.769], [14.492, -9.896, 12.745], [1.682, -8.406, 13.097], [1.68, -5.326, 13.099], [9.277, -8.365, 13.08], [1.685, -2.306, 13.131], [9.305, -5.325, 13.093], [9.269, -2.273, 13.081], [4.819, -8.372, 14.054], [4.832, -5.343, 13.992], [12.435, -8.374, 14.115], [4.827, -2.291, 14.126], [12.431, -5.331, 14.136], [12.427, -11.415, 14.115], [3.086, -6.871, 14.322], [3.085, -3.847, 14.313], [10.669, -6.845, 14.291], [3.074, -0.784, 14.343], [10.664, -3.799, 14.286], [10.657, -9.882, 14.279], [7.095, -8.339, 14.535], [7.121, -5.304, 14.64], [14.732, -8.359, 14.559], [7.111, -2.249, 14.559], [14.758, -5.348, 14.591], [14.718, -11.438, 14.538], [6.351, -6.818, 14.859], [6.349, -3.778, 15.047], [13.973, -6.857, 15.119], [6.325, -9.846, 15.039], [13.96, -3.818, 15.079], [13.961, -9.897, 14.994], [2.801, -8.378, 15.168], [2.787, -5.377, 15.125], [10.383, -8.37, 15.108], [2.811, -2.344, 15.157], [10.346, -5.328, 15.146], [10.388, -2.259, 15.097], [0.998, -6.875, 15.262], [1.117, -3.865, 15.506], [8.646, -6.909, 15.364], [1.053, -0.742, 15.406], [8.65, -3.724, 15.343], [8.589, -9.843, 15.336], [6.862, -11.303, 17.267], [6.076, -7.91, 17.047], [4.362, -13.346, 16.782], [11.347, -12.948, 16.928], [10.815, -9.9, 17.127], [8.171, -14.442, 17.753], [14.249, -11.39, 17.198], [14.272, -8.438, 17.241], [11.473, -15.996, 16.893], [18.78, -13.102, 17.086], [17.68, -9.904, 17.449], [14.493, -14.434, 17.283], [9.136, -11.88, 20.067], [8.037, -8.506, 19.888], [6.286, -14.327, 20.251], [12.849, -12.572, 20.236], [11.786, -9.276, 20.268], [10.49, -15.147, 20.287], [16.628, -13.197, 20.071], [15.446, -9.992, 20.381], [14.136, -15.816, 20.414], [5.255, -11.006, 20.227], [19.268, -10.822, 20.261], [17.822, -16.524, 20.074], [7.348, -10.597, 23.086], [6.081, -7.299, 23.086], [4.814, -13.134, 23.086], [11.15, -11.358, 23.086], [9.883, -8.06, 23.086], [8.616, -13.895, 23.086], [14.951, -12.119, 23.086], [13.684, -8.821, 23.086], [12.417, -14.656, 23.086], [18.753, -12.88, 23.086], [17.486, -9.582, 23.086], [16.219, -15.417, 23.086], [9.038, -11.95, 25.928], [7.771, -8.652, 25.928], [6.504, -14.486, 25.928], [12.84, -12.711, 25.928], [11.572, -9.413, 25.928], [10.305, -15.248, 25.928], [16.641, -13.472, 25.928], [15.374, -10.174, 25.928], [14.107, -16.009, 25.928], [5.237, -11.189, 25.928], [19.175, -10.935, 25.928], [17.908, -16.77, 25.928]]}, "structure_relaxed_by_DFT": {"cell_angstrom": [[0.0, -9.133, 0.0], [15.206, -3.044, 0.0], [0.0, 0.0, 31.428]], "elements": ["Ti", "Ti", "Ti", "Ti", "Ti", "Ti", "Ti", "Ti", "Ti", "Ti", "Ti", "Ti", "Ti", "Ti", "Ti", "Ti", "Ti", "Ti", "B", "B", "B", "B", "B", "B", "B", "B", "B", "B", "B", "B", "B", "B", "B", "B", "B", "B", "B", "B", "B", "B", "B", "B", "Ti", "Ti", "Ti", "Ti", "Ti", "Ti", "Ti", "Ti", "Ti", "Ti", "Ti", "Ti", "Ti", "Ti", "Ti", "Ti", "Ti", "Ti", "Ti", "Ti", "Ti", "Ti", "Ti", "Ti", "B", "B", "B", "B", "B", "B", "B", "B", "B", "B", "B", "B", "B", "B", "B", "B", "B", "B", "B", "B", "B", "B", "B", "B", "Ti", "Ti", "Ti", "Ti", "Ti", "Ti", "Ti", "Ti", "Ti", "Ti", "Ti", "Ti", "Ti", "Ti", "Ti", "Ti", "Ti", "Ti", "Ti", "Ti", "Ti", "Ti", "Ti", "Ti", "B", "B", "B", "B", "B", "B", "B", "B", "B", "B", "B", "B", "B", "B", "B", "B", "B", "B", "B", "B", "B", "B", "B", "B", "Ti", "Ti", "Ti", "Ti", "Ti", "Ti", "Y", "Y", "Y", "Y", "Y", "Y", "Y", "Y", "Y", "Y", "Y", "Y", "Y", "Y", "Y", "Y", "Y", "Y", "Y", "Y", "Y", "Y", "Y", "Y", "Y", "Y", "Y", "Y", "Y", "Y", "Y", "Y", "Y", "Y", "Y", "Y", "Y", "Y", "Y", "Y", "Y", "Y", "Y", "Y", "Y", "Y", "Y", "Y"], "positions_angstrom": [[4.834, -6.85, 5.5], [4.834, -3.806, 5.5], [12.437, -6.85, 5.5], [4.834, -9.894, 5.5], [12.437, -3.806, 5.5], [12.437, -9.894, 5.5], [7.168, -8.373, 5.898], [7.168, -5.328, 5.898], [14.771, -8.373, 5.898], [7.168, -2.284, 5.898], [14.771, -5.328, 5.898], [14.771, -11.417, 5.898], [2.682, -8.373, 6.732], [2.682, -5.328, 6.732], [10.285, -8.373, 6.732], [2.682, -2.284, 6.732], [10.285, -5.328, 6.732], [10.285, -2.284, 6.732], [0.902, -6.85, 7.024], [0.902, -3.806, 7.024], [8.505, -6.85, 7.024], [0.902, -0.762, 7.024], [8.505, -3.806, 7.024], [8.505, -9.895, 7.024], [5.013, -8.373, 7.208], [5.013, -5.328, 7.208], [12.616, -8.373, 7.208], [5.013, -2.284, 7.208], [12.616, -5.328, 7.208], [12.616, -11.417, 7.208], [4.176, -6.85, 7.711], [4.176, -3.806, 7.711], [11.779, -6.85, 7.711], [4.176, -9.895, 7.711], [11.779, -3.806, 7.711], [11.779, -9.895, 7.711], [0.663, -8.373, 7.935], [0.663, -5.328, 7.935], [8.266, -8.373, 7.935], [0.663, -2.284, 7.935], [8.266, -5.328, 7.935], [8.266, -2.284, 7.935], [6.495, -6.85, 8.189], [6.495, -3.806, 8.189], [14.098, -6.85, 8.189], [6.495, -9.895, 8.189], [14.098, -3.806, 8.189], [14.098, -9.895, 8.189], [2.053, -6.85, 9.075], [2.053, -3.806, 9.075], [9.656, -6.85, 9.075], [2.053, -0.761, 9.075], [9.656, -3.806, 9.075], [9.656, -9.894, 9.075], [4.431, -8.372, 9.488], [4.431, -5.328, 9.488], [12.034, -8.372, 9.488], [4.431, -2.284, 9.488], [12.034, -5.328, 9.488], [12.034, -11.416, 9.488], [7.57, -8.372, 10.375], [7.57, -5.327, 10.375], [15.173, -8.372, 10.375], [7.57, -2.283, 10.375], [15.173, -5.327, 10.375], [15.173, -11.416, 10.375], [5.795, -6.85, 10.648], [5.797, -3.806, 10.656], [13.401, -6.85, 10.652], [5.794, -9.894, 10.648], [13.399, -3.806, 10.651], [13.399, -9.895, 10.652], [2.301, -8.372, 10.838], [2.302, -5.33, 10.837], [9.904, -8.373, 10.834], [2.303, -2.283, 10.836], [9.904, -5.327, 10.834], [9.905, -2.284, 10.833], [1.461, -6.85, 11.337], [1.462, -3.806, 11.336], [9.063, -6.851, 11.333], [1.461, -0.762, 11.337], [9.063, -3.806, 11.332], [9.064, -9.894, 11.332], [5.552, -8.372, 11.589], [5.551, -5.327, 11.598], [13.151, -8.371, 11.596], [5.55, -2.285, 11.598], [13.152, -5.329, 11.594], [13.153, -11.417, 11.595], [3.791, -6.853, 11.866], [3.79, -3.808, 11.861], [11.39, -6.851, 11.851], [3.789, -0.758, 11.864], [11.388, -3.805, 11.854], [11.388, -9.896, 11.854], [6.918, -6.844, 12.721], [6.908, -3.805, 12.751], [14.51, -6.85, 12.755], [6.909, -9.899, 12.726], [14.507, -3.813, 12.74], [14.505, -9.889, 12.744], [1.691, -8.374, 13.084], [1.683, -5.324, 13.082], [9.279, -8.374, 13.082], [1.688, -2.292, 13.081], [9.287, -5.331, 13.074], [9.286, -2.28, 13.073], [4.845, -8.37, 14.078], [4.868, -5.352, 14.109], [12.461, -8.377, 14.09], [4.86, -2.27, 14.108], [12.465, -5.331, 14.081], [12.451, -11.418, 14.092], [3.076, -6.855, 14.281], [3.09, -3.813, 14.248], [10.682, -6.855, 14.236], [3.074, -0.76, 14.273], [10.684, -3.809, 14.241], [10.67, -9.894, 14.245], [7.183, -8.369, 14.503], [7.208, -5.324, 14.528], [14.77, -8.36, 14.546], [7.179, -2.283, 14.544], [14.78, -5.338, 14.538], [14.765, -11.418, 14.518], [6.453, -6.836, 14.957], [6.396, -3.81, 15.069], [13.992, -6.849, 15.076], [6.421, -9.888, 14.966], [13.991, -3.809, 15.005], [13.983, -9.89, 15.017], [2.831, -8.372, 15.119], [2.802, -5.323, 15.08], [10.416, -8.372, 15.076], [2.813, -2.304, 15.077], [10.409, -5.341, 15.063], [10.415, -2.283, 15.053], [1.04, -6.864, 15.315], [1.118, -3.804, 15.438], [8.706, -6.886, 15.419], [1.06, -0.75, 15.347], [8.693, -3.784, 15.356], [8.663, -9.88, 15.398], [6.804, -11.356, 17.208], [6.121, -8.307, 17.023], [4.031, -12.988, 16.789], [11.182, -12.967, 16.948], [11.165, -9.908, 16.94], [7.061, -14.5, 17.219], [14.336, -11.426, 17.165], [14.396, -8.389, 17.216], [11.517, -15.994, 16.796], [18.547, -13.041, 17.077], [18.265, -9.828, 17.175], [14.398, -14.382, 17.184], [9.064, -11.802, 19.868], [8.02, -8.496, 19.782], [6.282, -14.254, 20.211], [12.758, -12.511, 20.091], [11.72, -9.214, 20.163], [10.199, -15.022, 20.04], [16.538, -13.234, 19.938], [15.488, -9.988, 20.162], [13.914, -15.743, 20.231], [5.154, -10.988, 20.084], [19.284, -10.781, 20.171], [17.687, -16.502, 19.976], [7.234, -10.603, 22.928], [5.967, -7.305, 22.928], [4.7, -13.14, 22.928], [11.036, -11.364, 22.928], [9.769, -8.066, 22.928], [8.502, -13.901, 22.928], [14.837, -12.125, 22.928], [13.57, -8.827, 22.928], [12.303, -14.662, 22.928], [18.639, -12.886, 22.928], [17.372, -9.588, 22.928], [16.104, -15.423, 22.928], [8.924, -11.956, 25.77], [7.657, -8.658, 25.77], [6.39, -14.493, 25.77], [12.725, -12.717, 25.77], [11.458, -9.419, 25.77], [10.191, -15.254, 25.77], [16.527, -13.478, 25.77], [15.26, -10.18, 25.77], [13.992, -16.015, 25.77], [5.122, -11.195, 25.77], [19.061, -10.941, 25.77], [17.794, -16.776, 25.77]]}, "work_of_adhesion_is_capped": "The calculated work to part is larger than the metal's own work of cohesion, so the work of adhesion is the latter. The work to part is the interface's, and a margin of under about 0.1 J/m² doesn't settle which would break first.", "notes_on_the_results": {"warnings": ["The first layer's atoms have moved sideways against one another by 1.3 Å in rms, so that layer has turned or rearranged under the rest of the film, and the results are for that structure. In PET-MAD this placing takes 3.02 J/m² to part, against a median of 2.91 for all 16."]}, "run_times": ["search of a film's placings with PET-MAD (192 atoms): 208 s on 16 vCPUs (AMD EPYC).", "r²SCAN+rVV10 relaxation of a slab, 6 runs (48 to 192 atoms): 39 to 2,636 s each on 16 vCPUs (AMD EPYC, Intel Xeon)."]}